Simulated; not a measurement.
{"formula": "Sc2HfPt2", "space_group": "P4/mbm", "property": "plasma frequency and Fermi velocity", "method": {"name": "r²SCAN", "program": "The DFT code and BoltzTraP2 26.3.1", "known_error": "In our tests on 28 metals, its plasma frequencies missed the measured ones by 13% in the median and were mostly too high, most of all in the magnets Fe and FeSn, at 1.7 and 2.6 times the measured."}, "notes": ["BoltzTraP2 interpolated the bands from 120 irreducible k-points. The sums over the Fermi surface are at 300 K, without spin–orbit coupling. The plasma frequency is Drude's, unscreened. All electrons are taken to have one mean free path λ, which isn't calculated. Correlations that make electrons heavier are left out."], "structure": {"cell": {"a": 7.208, "c": 3.761}, "sites": [["Sc", "4g", 0.1632, 0.6632, 0], ["Hf", "2b", 0, 0, 0.5], ["Pt", "4h", 0.361, 0.861, 0.5]], "relaxed_in": "r²SCAN", "starting_structure": "a calculated one from the Alexandria database"}, "values": {"plasma_frequency_eV": 2.91, "rms_fermi_velocity_1e5_m_per_s": 2.71, "resistivity_times_mean_free_path_1e-16_ohm_m2": 16.7, "lowest_plasma_frequency_eV": 2.72, "highest_plasma_frequency_eV": 3.24, "resistivity_times_mean_free_path_along_best_axis_1e-16_ohm_m2": 13.5, "resistivity_times_mean_free_path_along_worst_axis_1e-16_ohm_m2": 18.9}, "ground_state": {"method": "r²SCAN", "program": "dft", "energy_above_hull_meV_per_atom": 117, "magnetic_order": "none"}, "notes_on_the_results": {"notes": ["The plasma frequency is 2.72 eV in the ab plane and 3.24 along c, with a root mean square of 2.91. On their own k-mesh, these sums have 0.86 states per eV and atom at the Fermi level.", "The resistivity times λ is 18.9 × 10⁻¹⁶ Ω m² in the ab plane and 13.5 along c, with a harmonic mean of 16.7."]}, "run_times": {"this_property": ["r²SCAN single point with band energies (10 atoms, 216 k-points, bands at 54 k-points): 20 s on 4 vCPUs (Intel Xeon).", "r²SCAN single point with band energies, 2 runs (10 atoms, 216 k-points): 15 s (bands at 120 k-points) and 18 s (bands at 320 k-points) on 16 vCPUs (Intel Xeon).", "BoltzTraP2, band interpolation and Boltzmann transport, 2 runs (10 atoms): 2 s (9 bands, 54 irreducible k-points) and 2 s (10 bands, 120 irreducible k-points) on 4 vCPUs (AMD EPYC).", "Together these used 10 vCPU-minutes."]}}